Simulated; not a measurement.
{"formula": "Y3RhSi3", "space_group": "Pnma", "property": "electric field gradients and quadrupole couplings", "method": {"name": "r²SCAN", "program": "dft", "known_error": "In our tests on 74 crystals, none a known magnet or with a U, 83 quadrupole couplings lay typically 10% from the measured ones, but small ones can be far off, and in four salts with nearly degenerate d orbitals Fe's Mössbauer splittings were mostly 1.6 to 3 times too large."}, "notes": ["The gradients are for atoms at rest. Vzz is the tensor's principal value of largest size. A site's number counts its element's sites in the structure's order.", "The gradients are those of the magnetic state, whose order, uneven filling of the orbitals or slight distortion can give a site a gradient or an asymmetry that the structure's symmetry forbids. Where it makes a site's atoms differ, the largest is given."], "caution": "Some of these results are doubtful; see the notes after them.", "values": {"sites": {"Y1": {"Vzz_1e21_V_per_m2": -2.28, "asymmetry": 0.42}, "Y2": {"Vzz_1e21_V_per_m2": -3.49, "asymmetry": 0.92}, "Y3": {"Vzz_1e21_V_per_m2": 2.95, "asymmetry": 0.29}, "Rh": {"Vzz_1e21_V_per_m2": 1.71, "asymmetry": 0.92, "Vzz_axis": "towards a neighbouring Si"}, "Si1": {"Vzz_1e21_V_per_m2": 3.31, "asymmetry": 0.7}, "Si2": {"Vzz_1e21_V_per_m2": 3.38, "asymmetry": 0.38}, "Si3": {"Vzz_1e21_V_per_m2": -3.78, "asymmetry": 0.82}}}, "structure": {"cell": {"a": 12.376, "b": 4.228, "c": 10.673}, "sites": [["Y", "4c", 0.0217, 0.25, 0.1187], ["Y", "4c", 0.1032, 0.25, 0.4193], ["Y", "4c", 0.3016, 0.25, 0.1621], ["Rh", "4c", 0.1828, 0.25, 0.8894], ["Si", "4c", 0.0414, 0.25, 0.7026], ["Si", "4c", 0.3213, 0.25, 0.5112], ["Si", "4c", 0.3409, 0.25, 0.7463]], "relaxed_in": "r²SCAN", "starting_structure": "a guess, made by putting other elements into another crystal's structure, and relaxing or resizing it with learned potentials"}, "ground_state": {"method": "r²SCAN", "program": "dft", "energy_above_hull_meV_per_atom": 12, "magnetic_order": "ferromagnetic", "kind_of_order_is_decided_in_this_method": false}, "notes_on_the_results": {"notes": ["At Rh, a coarser mesh of k-points changes the gradient by 6%.", "By Löwdin's projections, Rh's d orbitals hold 8.37 electrons, and dxy + dx²−y² − (dxz + dyz)/2 − dz² is 0.00, with z along the axis of Vzz. These counts move charge from anions to cations, so they compare only between sites with like neighbours, and to about 0.03 electron. A positive imbalance makes Vzz more positive, but uneven p orbitals, which aren't counted, often outweigh it.", "At Y1, Y2, Y3, Si1, Si2 and Si3, a coarser mesh of k-points may change the gradient by up to a quarter, or by 0.04 × 10²¹ V/m² where it is small.", "Where the asymmetry is near 1, Vzz's sign and axis say little.", "The remaining notes are on the crystal's structure and ground state.", "The crystal lies 12 meV per atom above another structure of this formula, one from the Materials Project in space group C2/m.", "The magnetic order is undecided, since a rougher run with opposed spins, which are slight within the atomic spheres, ended near or below parallel spins and wasn't followed up. DFT often gives a metal weak moments that the real one lacks, so this one's may not be real."]}, "run_times": {"this_property": ["r²SCAN single point with electric field gradients, 2 runs (28 atoms, spin-polarised): 2.0 min (96 k-points) and 2.2 min (192 k-points) on 16 vCPUs (Intel Xeon).", "r²SCAN single point (28 atoms, 162 k-points, spin-polarised): 3.0 min on 16 vCPUs (Intel Xeon).", "Together these used 1.9 vCPU-hours."]}}